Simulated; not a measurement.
{"formula": "Na3Ag3ZnF8", "space_group": "R-3m", "property": "relaxed structure and formation energy", "method": {"name": "r²SCAN", "program": "dft", "known_error": "On oxides and halides in our tests, it missed measured formation enthalpies by 0.07 eV per atom and volumes by 1% on average. Its competing phases and elements may have used any of our builds. Put on one zero, their energies agreed within 0.13 meV per atom in nine of ten, but about one magnetic run in fifty ended in another state."}, "notes": ["The hull is built from a list of measured and predicted phases of these elements, in the same method. Most of those were relaxed by a learned potential and then loosely by DFT, which in a few left the potential's cell as it was.", "In our tests the cohesive energies of 22 transition metals missed by 0.4 eV per atom on average, and a compound carries its elements' errors in proportion.", "A label such as F1 counts that element's sites, in the structure's order.", "The formation energy is relative to bcc Na, fcc Ag, hcp Zn and F₂ molecules.", "Our list of phases has no other structure of this formula, so none was compared.", "r²SCAN puts Cu's and Ag's filled d levels too high, so such a compound's gap is typically 1 to 2 eV too narrow, and can close."], "structure": {"cell": {"a": 6.493, "c": 17.277}, "sites": [["Na", "9d", 0.5, 0, 0.5], ["Ag", "9e", 0.5, 0, 0], ["Zn", "3b", 0, 0, 0.5], ["F", "6c", 0, 0, 0.2388], ["F", "18h", 0.1489, 0.8511, 0.567]], "relaxed_in": "r²SCAN", "before_relaxation": {"source": "a calculated one from the Alexandria database", "space_group": "C2/m", "cell": {"a": 11.5, "b": 6.678, "c": 7.119, "beta": 124.77}, "sites": [["Na", "2a", 0, 0, 0], ["Na", "4e", 0.25, 0.25, 0], ["Ag", "2d", 0, 0.5, 0.5], ["Ag", "4f", 0.25, 0.25, 0.5], ["Zn", "2b", 0, 0.5, 0], ["F", "4i", 0.2443, 0, 0.2161], ["F", "4i", 0.2825, 0, 0.8009], ["F", "8j", 0.0026, 0.2758, 0.798]]}}, "values": {"formation_energy_eV_per_atom": -2.155, "energy_above_hull_meV_per_atom": 21, "cohesive_energy_eV_per_atom": 3.51, "band_gap_eV": 2.27, "gap_is_direct": true, "least_direct_gap_eV": 2.27, "density_g_per_cm3": 4.82, "volume_Å3_per_atom": 14.02, "magnetic_order": "none", "dimensions_of_bonding": 3, "is_polar": false, "nearest_neighbours_Å": {"Zn–F": 2.04, "Na–F": 2.25, "Ag–F": 2.48}, "neighbours": {"Na": "6 F (2 at 2.25 and 4 at 2.29 Å) [NaF₆ octahedron, angles 77 to 103°]", "Ag": "6 F (4 at 2.48 and 2 at 2.49 Å) [AgF₆ octahedron, angles 72 to 108°]", "Zn": "6 F at 2.04 Å [ZnF₆ octahedron]", "F1": "3 Na at 2.25 Å and 3 Ag at 2.49 Å", "F2": "1 Zn at 2.04 Å, 2 Na at 2.29 Å and 2 Ag at 2.48 Å"}, "shortest_distances_of_other_pairs_Å": {"Na–Na": 3.25, "Na–Zn": 3.25, "Ag–Ag": 3.25, "Na–Ag": 3.44, "Ag–Zn": 3.44}, "lowest_mixture_of_other_formulas": [{"formula": "Na2ZnF4", "space_group": "Pbam", "share_of_atoms": 0.467, "formation_energy_eV_per_atom": -2.827, "structure_is_by_analogy": true}, {"formula": "AgF", "space_group": "P6_3/mmc", "share_of_atoms": 0.267, "formation_energy_eV_per_atom": -1.159, "structure_is_from": "our own calculations"}, {"formula": "NaAgF2", "space_group": "P6_3/mmc", "share_of_atoms": 0.267, "formation_energy_eV_per_atom": -2.056, "structure_is_by_analogy": true}], "energy_above_that_mixture_meV_per_atom": 21}, "notes_on_the_results": {"notes": ["DFT reaches this structure both by itself and after a learned potential has taken the relaxation's first steps. No distortion of lower symmetry was looked for, except any that an order of spins or orbitals brings, so the crystal may be unstable against one.", "The crystal's relaxation began in space group C2/m with 15 atoms in the primitive cell, and ended within 0.03 Å of the higher symmetry of space group R-3m.", "Through its 6 F, Na shares edges with 4 Na, 4 Ag and 2 Zn, and corners with 6 Ag. Through its 6 F, Ag shares edges with 4 Na, 4 Ag and 2 Zn, and corners with 6 Na. Through its 6 F, Zn shares edges with 6 Na and 6 Ag.", "The AgF in the mixture lies 20 meV per atom below a measured form, which is in space group Fm-3m (COD 9008598).", "No moments survive from a start with parallel spins.", "The band gap is direct, at Γ."]}, "run_times": {"relaxation_and_ground_state": ["The learned potential PET-MAD, first guess at the structure, which DFT may not use (15 atoms): 13 s on 4 vCPUs (Intel Xeon).", "r²SCAN single point, 2 runs (15 atoms, 48 k-points, spin-polarised): 16 to 22 s each on 4 vCPUs (Intel Xeon).", "r²SCAN relaxation, 3 runs (15 atoms): from 5 s (48 k-points, 4 steps) to 9 s (180 k-points, 2 steps) on 16 vCPUs (AMD EPYC), summing to 20 s.", "r²SCAN relaxation (15 atoms, 3×3×3 k-mesh, 5 steps): 13 s on 4 vCPUs (Intel Xeon).", "r²SCAN single point with band energies (15 atoms, 48 k-points, bands at 103 k-points): 6 s on 16 vCPUs (AMD EPYC).", "r²SCAN single point with band energies (15 atoms, 48 k-points, bands at 5 k-points): 5 s on 4 vCPUs (AMD EPYC).", "Together these used 12 vCPU-minutes."]}}